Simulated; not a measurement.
{"what": "Modifying a surface, as before an etch: O replaced by S, on bare α-Al₂O₃(0001)", "coverage": "10 exchanges in the cell, which is 7.3 per nm², or 10/7 for each (1×1) cell of the unreconstructed face", "series": "The coverage changes, through 1, 4, 7, 10 and 14 in the cell.", "method": "Plane-wave PAW DFT in our DFT code, with a smooth cutoff centred on 570 eV, a Γ-centred 2×2 mesh, a dipole correction, and Gaussian smearing of 0.02 eV, extrapolated to zero. Slabs and gases were relaxed in r²SCAN+rVV10. RPBE, rev-vdW-DF2 and HSE06 are single points on the r²SCAN+rVV10 structures and lattice, and of those only rev-vdW-DF2 has dispersion. The cell keeps the untreated lattice, so a modified layer can be strained. Energies have no zero-point, thermal or spin–orbit terms, and none is a barrier. Each slab's energy had a search for lower electronic states, spin-polarised ones included (a lighter one in HSE06). Each gas is the lowest of a few shapes, in each functional's own lowest spin, which needn't be the measured ground state.", "starting_surface": "Al₅₆O₈₄, over 137.0 Å². The slab was cut from the bulk crystal, with 4 Al–O₃–Al layers, of which the lowest is held. Its back is bare and relaxed.", "search": "Basin hopping with short anneals, on the learned potentials PET-MAD-XS and PET-MAD-S (1.6), which have no spin, tried 10,244 structures, with the added atoms on the surface, in its bonds and beneath it. From the lowest, 200 more were tried on another learned potential. The lowest structures at a neighbouring coverage (after a further search) were also tried here, first on a learned potential. The surface's own atoms could move, but none was added or lost beyond the exchange, which fixes only the net composition. A structure didn't count if a molecule had come off, if two like added atoms had bonded, if one lay among the held atoms, or if it stood over 6 Å above the starting top. DFT calculated 20 of them and relaxed 2, with PET-MAD-S choosing the optimiser's steps. The lowest in this cell needn't be the real surface's form, nor one that it can reach.", "known_errors": "This surface's values haven't been checked against measurements. On elemental metals, r²SCAN+rVV10 overbound 14 measured adatoms by a mean 12% of their bonds (0.41 eV), and RPBE erred by 5%. Against nine measured enthalpies of reactions among main-group gases, the bare electronic energies were off by a mean 2% (0.16 eV) in r²SCAN+rVV10, 8% in RPBE, 5% in rev-vdW-DF2 and 2% in HSE06. Against four of tungsten's fluorides, which also lack spin–orbit coupling, r²SCAN+rVV10 overbound by a mean 7% (0.9 eV). Removal energies haven't been checked against measurements, and aren't etch rates. They can jump by several eV between coverages, with how well the hole heals. Of about 1,600 whose remaining atoms another calculation also reached, a fifth were over 10% lower with the rest in its lowest known form. RPBE's removal energies can be far below the others'. In one test each on Si, TiN and HfO₂, relaxing the slabs in RPBE at its own volume raised them by 1, 5 and 19% (up to 0.65 eV), which closed under a fifth of that difference. A second search, twice as hard and from another seed, ended over 0.05 eV a cell above or below the first in 3 of 78 plain overlayers, and in 33 of 76 rebuilt layers. Those 33 differed by a median 3% of the mean reaction energy (0.04 eV), and four by over 10%. On the same structures and one k-point, VASP differed from our DFT code by a mean 0.7% in both 173 reaction energies (0.01 eV) and 100 removal energies (0.03 eV). Lower structures can still have been missed. A rebuilt layer's shift of levels depends on the structure that its search ended in, which all the methods share. In 76 such layers a second search moved it by a mean 22% (0.24 eV) in r²SCAN+rVV10, and by up to 2 eV, with a change of sign. It moved 78 plain overlayers' shifts by a mean 4%, and seven of those by 0.05 to 0.5 eV.", "lowest_structure_in_r²SCAN+rVV10": "Back bonds broken in the cell, besides those of the atoms that were exchanged: 9. Added atoms that lie beneath a neighbour: 2. Atoms other than H, N, O, S and halogens that lie over 1.2 Å from the starting places that they best match: 6 Al (up to 4.1 Å; 5 lifted by over 1.5 Å, and at most 2.5). New bonds among the surface's own atoms: 5 Al–O.", "reaction_energies_eV (negative is downhill)": [{"reaction": "O(surface) + H₂S(g) → S(surface) + H₂O(g)", "mean_from_the_starting_surface": {"r²SCAN+rVV10": 0.7, "RPBE": 0.31, "rev-vdW-DF2": 0.58, "HSE06": 0.56}, "methods_on_its_sign": "they agree", "mean_from_7_to_10_in_the_cell": {"r²SCAN+rVV10": 0.75, "RPBE": 0.29, "rev-vdW-DF2": 0.61, "HSE06": 0.6}}, {"reaction": "O(surface) + 1/2 S₂(g) → S(surface) + 1/2 O₂(g)", "mean_from_the_starting_surface": {"r²SCAN+rVV10": 2.36, "RPBE": 1.91, "rev-vdW-DF2": 2.23, "HSE06": 2.23}, "methods_on_its_sign": "they agree"}], "the_modified_layer": {"about": "All in r²SCAN+rVV10, as means over each group. For the surface's own atoms, two numbers are the values before and after the modification. Bonds are judged by distance. A back bond joins two of the starting surface's atoms, other than H and terminal groups, and counts as broken once it's 25% longer or another atom has gone into it. ICOHP (more negative for a stronger covalent bond, and not a bond energy) and the bond order ICOBI come from our DFT code's own, still provisional projection, and compare only between bonds of the same elements. Bader's charges are left out where their basins are in doubt. Löwdin's depend on the projection, and show only trends.", "added_atoms": [{"atoms": "6 S, bonded to 3 Al", "height_over_those_Å": 1.22, "Bader_charge_e": -1.57, "Löwdin_charge_e": -0.33, "S–Al": {"length_Å": 2.339, "range_Å": [2.2, 2.6], "ICOHP_eV": -4.89, "ICOBI": 0.68}}, {"atoms": "2 S, bonded to 2 Al", "height_over_those_Å": 0.84, "Bader_charge_e": -1.54, "Löwdin_charge_e": -0.45, "S–Al": {"length_Å": 2.207, "range_Å": [2.16, 2.26], "ICOHP_eV": -6.6, "ICOBI": 0.92}}, {"atoms": "1 S, bonded to 3 Al, with at least one of those over 0.6 Å above it", "height_over_those_Å": 0.17, "Bader_charge_e": -1.58, "Löwdin_charge_e": -0.31, "S–Al": {"length_Å": 2.329, "range_Å": [2.23, 2.46], "ICOHP_eV": -4.89, "ICOBI": 0.68}}, {"atoms": "1 S, bonded to 2 Al, with at least one of those over 0.6 Å above it", "height_over_those_Å": 0.24, "Bader_charge_e": -1.55, "Löwdin_charge_e": -0.32, "S–Al": {"length_Å": 2.215, "ICOHP_eV": -5.81, "ICOBI": 0.8}}], "lowest_and_highest_added_atom_over_the_starting_top_Å": [0.42, 2.65], "mean_distance_to_the_nearest_like_added_atom_Å": {"S": 3.54}, "the_surface's_atoms": [{"atoms": "5 Al, bonded to 1 S of the added atoms", "rise_Å": -0.07, "Bader_charge_e": [2.59, 2.54], "change_of_Löwdin_charge_e": -0.11, "back_bonds_an_atom": {"before": 5.4, "kept": 3.6, "broken": 0.2, "lost_in_the_exchange": 1.6}, "kept_back_bonds": {"to": "O", "length_Å": [1.875, 1.832], "ICOHP_eV": [-5.02, -5.29], "ICOBI": [0.437, 0.482]}}, {"atoms": "2 Al, bonded to 2 S of the added atoms", "rise_Å": 0.7, "Bader_charge_e": [2.55, 2.47], "change_of_Löwdin_charge_e": -0.45, "back_bonds_an_atom": {"before": 3.0, "kept": 2.0, "lost_in_the_exchange": 1.0}, "kept_back_bonds": {"to": "O", "length_Å": [1.687, 1.801], "ICOHP_eV": [-6.94, -5.36], "ICOBI": [0.701, 0.523]}}, {"atoms": "1 Al, bonded to 3 S of the added atoms", "rise_Å": 1.17, "Bader_charge_e": [2.55, 2.43], "change_of_Löwdin_charge_e": -0.59, "back_bonds_an_atom": {"before": 3.0, "kept": 1.0, "broken": 1.0, "lost_in_the_exchange": 1.0}, "kept_back_bonds": {"to": "O", "length_Å": [1.687, 1.731], "ICOHP_eV": [-6.93, -6.12], "ICOBI": [0.701, 0.613]}}, {"atoms": "5 lifted Al, bonded to 3 S of the added atoms", "rise_Å": 1.92, "Bader_charge_e": [2.57, 2.42], "change_of_Löwdin_charge_e": -0.51, "back_bonds_an_atom": {"before": 4.2, "kept": 0.2, "broken": 1.4, "lost_in_the_exchange": 2.6, "new": {"O": 1.0}}, "kept_back_bonds": {"to": "O", "length_Å": [1.687, 1.775], "ICOHP_eV": [-6.94, -5.69], "ICOBI": [0.701, 0.596]}}], "broken_back_bonds_in_the_cell": 9}, "levels_eV": {"about": "The edges are the highest filled and lowest empty levels on the mesh, from the vacuum over the top face. The whole slab's are often states of its untreated back, so the upper half's take only levels with a third or more of their weight above about the starting slab's middle, and can jump by 1 eV or more as a level crosses that share. They are a thin slab's, which may be surface states, and aren't the bulk's ionisation energy or electron affinity.", "edges": {"r²SCAN+rVV10": {"before": {"whole_slab": [-6.65, -1.29], "upper_half": [-6.65, -1.29]}, "after": {"whole_slab": [-6.53, -3.05], "upper_half": [-6.53, -3.05]}}, "HSE06": {"before": {"whole_slab": [-7.37, -1.19], "upper_half": [-7.37, -1.19]}, "after": {"whole_slab": [-6.96, -2.9], "upper_half": [-6.96, -2.9]}}}, "rise_of_the_vacuum_level_over_the_held_atoms'_potential": {"r²SCAN+rVV10": 1.65, "RPBE": 1.62, "rev-vdW-DF2": 1.5, "HSE06": 1.68}}, "other_structures": {"others_that_r²SCAN+rVV10_relaxed_to_within_0.01_to_0.2_eV_a_cell": 0}, "structure": {"about": "Relaxed in r²SCAN+rVV10, in Cartesian Å, and without its 63 deepest atoms.", "cell": [[12.576, 0.0, 0.0], [-6.288, 10.891, 0.0], [0.0, 0.0, 26.0]], "added": ["S 2.86 1.15 11.41", "S 5.99 1.20 11.37", "S 9.22 3.30 11.36", "S 0.56 3.58 11.32", "S 3.99 4.69 11.29", "S -2.00 8.46 11.02", "S 1.56 7.20 10.40", "S 11.86 1.06 9.31", "S 5.63 7.78 9.19", "S 8.58 0.06 9.18"], "others": ["Al 4.51 2.64 10.49", "Al -2.11 10.52 10.37", "Al -1.33 2.96 10.30", "Al 7.80 1.81 10.29", "Al 1.83 5.08 9.96", "Al 1.33 1.88 9.93", "Al -0.44 7.69 9.58", "Al 4.66 5.68 9.35", "Al 8.97 4.28 9.25", "O -1.92 3.80 8.82", "O 7.78 2.95 8.79", "O 4.94 2.76 8.77", "O -2.58 10.66 8.67", "O 8.69 5.88 8.66", "O 6.12 5.01 8.64", "O 3.18 4.90 8.57", "O -1.31 6.48 8.56", "O 0.80 4.70 8.55", "O -0.24 9.15 8.54", "O 2.34 2.04 8.53", "Al 7.12 6.25 7.82", "Al -0.78 4.90 7.81", "Al 3.52 3.17 7.74", "Al -1.73 9.52 7.61", "Al 8.16 1.55 7.59", "Al 6.20 3.61 7.51", "Al -2.71 6.66 7.36", "Al 2.65 0.62 7.30", "Al 0.92 9.74 7.24", "Al 11.05 1.99 7.18", "Al 1.86 5.25 7.14", "Al 5.33 8.34 7.03", "O 9.34 2.51 6.63", "O 8.28 7.23 6.61", "O 6.71 2.03 6.59", "O -0.51 3.29 6.54", "O 7.49 4.73 6.52", "O -2.26 5.13 6.50", "O -1.62 7.97 6.50", "O 4.71 4.06 6.48", "O 3.89 1.70 6.48", "O -3.20 9.86 6.46", "O 6.60 9.38 6.44", "O -0.66 10.39 6.44", "O 5.82 6.67 6.44", "O 3.78 8.83 6.43", "O 1.15 1.01 6.43", "O 1.23 8.25 6.41", "O 2.24 3.63 6.41", "O 0.21 5.70 6.39", "O 8.31 0.13 6.39", "O 3.02 6.31 6.38", "O 11.11 0.47 6.38", "Al 9.00 4.14 5.64", "Al -4.51 8.82 5.61", "Al 5.38 1.09 5.60", "Al 0.94 2.59 5.58", "Al -0.04 7.31 5.58", "Al 4.49 5.69 5.57", "Al 3.60 10.37 5.55", "Al -6.27 10.88 5.35", "Al 2.68 7.78 5.34", "Al 7.18 6.18 5.18", "Al -0.87 4.69 5.16", "Al 3.61 3.12 5.14", "Al -1.85 9.36 5.10", "Al 8.07 1.50 5.06"]}, "beyond_DFT": {"method": "The RPA is exact exchange and the random-phase approximation's correlation on PBEsol's orbitals, in our DFT code, as single points without spin on the r²SCAN+rVV10 structures, and rSE adds renormalised single excitations. The slabs have one shifted k-point, or 2×2 where that needed a large correction, and 10 Å or more of vacuum, and the response a cutoff of 200 eV, with our DFT code's own corrections for the mesh and that cutoff. A 2×2 mesh moved three such energies by at most 2%, and six with large corrections by 1 to 22% (about 0.02 eV at most). 400 eV moved three on Si(100) by about 1%. These values haven't been checked against measurements.", "k_mesh": "1×1", "reaction": "O(surface) + H₂S(g) → S(surface) + H₂O(g)", "mean_from_the_starting_surface_eV": {"RPA": 0.74, "RPA+rSE": 0.84}}, "run_times": ["r²SCAN+rVV10 relaxation of the starting surface in our DFT code, with other functionals' single points (140 atoms): 652 s on 16 vCPUs (AMD EPYC).", "r²SCAN+rVV10 relaxations of a gas in our DFT code, with other functionals' single points, 4 runs (2 to 3 atoms): 143 to 800 s each on 8 vCPUs (AMD EPYC).", "relaxations with the treatment undone, on the learned potential PET-MAD-S (1.6): 106 s on 16 vCPUs (Intel Xeon 6975P-C).", "HSE06 single points in our DFT code, from r²SCAN+rVV10's states (140 atoms): 32 s on one H200.", "basin hopping on the learned potentials PET-MAD-XS and PET-MAD-S (1.6), 6 runs (140 atoms): 5,616 to 8,914 s each on 16 vCPUs (AMD EPYC).", "random changes to structures, with no calculation: 9 s on 4 vCPUs (AMD EPYC).", "relaxations with a learned potential, and not DFT, 3 runs (140 atoms): 2 to 15 s each on one shared H100.", "r²SCAN+rVV10 relaxations of a coverage's candidates in our DFT code, with other functionals' single points (140 atoms): 2,088 s on 16 vCPUs (AMD EPYC).", "HSE06 single points in our DFT code, from r²SCAN+rVV10's states (140 atoms): 41 s on one H100.", "the RPA on PBEsol's orbitals, in our DFT code, 3 runs (3 to 140 atoms): 13 to 52 s each on one H100.", "the RPA on PBEsol's orbitals, in our DFT code (140 atoms): 51 s on one H200."]}